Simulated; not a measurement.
{"formula": "EuYbH2Br2", "space_group": "P4mm", "property": "refractive index and optical absorption", "method": {"name": "r²SCAN by independent particles, moved to HSE06's gap, without excitons, local fields, phonons or spin–orbit coupling", "program": "dft", "known_error": "In our test on PbTe, whose gap spin–orbit coupling nearly closes, this method falsely made it a solar cell of 28% efficiency."}, "notes": ["Spin–orbit coupling, which is left out, may change the gap and this spectrum.", "The onsets share the error of HSE06's gap. In our tests on three rock-salt chalcogenides of divalent europium, HSE06's gap was 1 to 1.5 eV narrower than the measured one, and we have no test on its other compounds.", "The remaining notes are on the crystal's structure and ground state.", "r²SCAN can make the volume of a compound of divalent Eu 5% too small. r²SCAN binds trivalent Yb too weakly, by about 0.6 eV for each Yb atom beyond its usual error, and divalent YbCl₂ by 0.4, in our tests against measurement.", "r²SCAN puts europium's and ytterbium's filled 4f states too high, so the real gap may be much wider than r²SCAN's.", "With spin–orbit coupling a gap in r²SCAN is usually too narrow, so it needn't be nearer the real one than the gap without.", "r²SCAN can choose the wrong magnetic order, or give one to a crystal that really has none."], "caution": "Some of these results are doubtful; see the notes after them.", "structure": {"cell": {"a": 3.937, "c": 7.821}, "sites": [["Eu", "1a", 0, 0, 0], ["Yb", "1b", 0.5, 0.5, 0.3386], ["H", "2c", 0.5, 0, 0.1783], ["Br", "1a", 0, 0, 0.5], ["Br", "1b", 0.5, 0.5, 0.83]], "relaxed_in": "r²SCAN", "starting_structure": "a calculated one from the Open Quantum Materials Database"}, "values": {"refractive_index_at_long_wavelengths": 2.06, "electronic_permittivity": 4.26, "refractive_index_at_589_nm": 2.18, "refractive_index_at_589_nm_by_polarisation": {"across c": 2.2, "along c": 2.13}, "birefringence_at_long_wavelengths": 0.053, "birefringence_at_589_nm": 0.071, "abbe_number": null, "onset_of_direct_absorption_at_1_per_μm_eV": 2.62, "onset_above_band_gap_eV": 0.14, "onset_of_direct_absorption_at_10_per_μm_eV": 3.26, "direct_absorption_at_589_nm_per_μm": 0, "efficiency_of_an_ideal_solar_cell_0.5_μm_thick_by_direct_absorption_percent": 9.5}, "ground_state": {"method": "r²SCAN", "program": "dft", "energy_above_hull_meV_per_atom": 17, "magnetic_order": "ferromagnetic", "kind_of_order_is_decided_in_this_method": false}, "notes_on_the_results": {"notes": ["Spin–orbit coupling takes much of r²SCAN's gap, so this spectrum, which lacks it, may be far from the real one.", "Every transition is moved up by 2.06 eV, which makes the least direct gap 2.54 eV, as in HSE06. The band gap in HSE06 is 2.49 eV, and without phonons nothing is absorbed between the two.", "The transition across r²SCAN's least direct gap, at M, is weak: its Kane energy 2|p|²/m is 0.01 eV, as a mean over polarisations (0.01 across c and 0.03 along c). That is summed over the 4 transitions within about 0.03 eV of the lowest. No transition at that point up to 3.0 eV higher has a mean Kane energy of 1 eV.", "Some polarisation reaches 1 per μm at 2.61 eV, and at 2.77 eV all of them do, a spread of 0.16 eV. By axis, it is first reached at 2.61 eV across c and 2.77 eV along c.", "Up to 10 eV, the mean ε₂, smoothed by 0.1 eV, has peaks of 3.1 at 3.7 eV and 6.3 at 8.9 eV.", "The mean index rises by 0.1516 from 656 to 486 nm, for an Abbe number of 7.8, which doesn't count, since the crystal absorbs at or near those wavelengths.", "Sunlight (AM1.5G) offers 6.4 mA/cm² above the band gap of 2.49 eV, of which a film 500 nm thick on a mirror, with no reflection at its front, absorbs 4.7 by direct transitions. With only the radiative loss of a perfect absorber with that gap, a film's efficiency would be 9.5%. That is as uncertain as the absorption near the edge.", "The shift exceeds the gap that it corrects, so the strength of the absorption near the edge is uncertain. Where that absorption is strong, the index is uncertain too, even at long wavelengths. In a magnet one shift for all transitions is crude, and those within an ion's own shell, which colour many such crystals, are missing. Local fields would lower the index and the absorption most for light polarised perpendicular to its layers. In our tests on four layered semiconductors, that index less the one within the layers was 0.2 to 0.6 too high, so a large birefringence may be half the real one, and a small one many times too small or of the wrong sign. r²SCAN misplaces the f levels of Eu and Yb, so the transitions from or to them are unreliable.", "The remaining notes are on the crystal's structure and ground state.", "The magnetic order is undecided, since the lowest states are too close to rank with confidence."]}, "run_times": {"this_property": ["HSE06 single point with band energies (6 atoms, 64 k-points, bands at 2 k-points, spin-polarised): 88 s on 16 vCPUs (Intel Xeon).", "r²SCAN single point with independent-particle optics, 2 runs (6 atoms, 512 k-points, spin-polarised): 2.7 min (1 k-point for the optics, 26 empty bands) and 11 min (41 empty bands, k·p interpolation between the k-points) on 4 vCPUs (Intel Xeon).", "Together these used 78 vCPU-minutes."]}}